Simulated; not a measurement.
{"material": "amorphous SiO₂/largely crystalline HfO₂ with an oxide layer of 75% Dy and 25% Ba", "family": "dipole layers between amorphous silica and largely crystalline hafnia", "design": {"dopant": "Dy", "codopant": "Ba", "share": 25}, "added_cations_1e14_per_cm2": {"Ba": 1.81, "Dy": 5.44}, "method": "Learned potentials made this structure. NEP89 quenched the two films, and PET-MAD relaxed them, and then, with every mass set to 25 u, melted the middle of the stack at 5000 K, held it at 3200 K for 4.5 ps, cooled it to 1400 K in 9 ps and then to 100 K, and relaxed it. r²SCAN in our DFT code at 500 eV (PAW, Γ point, dipole correction) then relaxed it for up to 12 steps, towards 0.12 eV/Å. Atoms tagged 0 stayed where the potentials put them, and those tagged 2 moved as one body. The undoped stacks' and crystalline oxides' values were calculated beforehand in our DFT code, with the same PAW files. A threshold shift is the vacuum step of a blank, which is the same stack with a layer of HfO₂, less this stack's. The learned potential is poor for open 4f shells, so it melted Y in place of Dy, and only the DFT relaxation tells the two apart. There Dy is trivalent, with its 4f electrons held in the core, so their levels are left out of the gap.", "check_against_measurements": "This method missed its check: for six elements, differences between mean shifts were 0.32 V off, where 0.25 was allowed and predicting no change gives 0.44. That supports a large change's direction, and not its size. The other quantities are unchecked. No measured shift was compared for Ba. Measured with Dy alone, in other stacks: about −0.25 V from a 1 nm cap, of which an unknown share reached the interface (Van Elshocht et al., Journal of Vacuum Science and Technology B 27, 209, 2009).", "limits": "There is no silicon channel, gate metal or fixed charge, and the layer was put at the interface by hand. The potentials have no explicit long-range electrostatics. PET-MAD's energies favour large dipoles more than r²SCAN's do, so it probably exaggerates differences between layers. The slab's free faces can set its gap. The melt's height is fixed by an assumed volume for each oxide, which the added thickness mostly repeats.", "note": "This is one small glass. Its step scatters from glass to glass by 0.6 to 1.2 V, depending on the layer, so only the mean of many is a prediction. A state's shares are as our DFT code divides it among the atoms, and another division would give other shares.", "caution": "Some of these results are doubtful; see the notes after them.", "zero_of_the_shifts": "The blank only adds HfO₂ to HfO₂, which should shift nothing, yet its vacuum step lies 0.26 ± 0.05 V from that of the stack with no layer, for an unknown cause. So the zero of these shifts is unsure by about that much, and those from the blank were mostly more negative than the measured ones.", "threshold_shift_of_all_cells_V": {"mean": -0.667, "standard_error": 0.075, "cells": 128, "mean_from_the_stack_with_no_layer": -0.402}, "r2SCAN": {"vacuum_step_hafnia_less_silica_eV": -0.844, "slab_gap_eV": 3.973, "highest_filled_state_shares": {"O": 0.94, "Si": 0.0, "Hf": 0.04, "Ba": 0.0, "Dy": 0.02}, "lowest_empty_state_shares": {"O": 0.39, "Si": 0.0, "Hf": 0.61, "Ba": 0.0, "Dy": 0.0}, "threshold_shift_V": -0.997, "largest_force_left_eV_per_angstrom": 0.079, "dopants": {"Ba": {"effective_coordination_number": 4.98, "oxygen_bond_angstrom": 2.692, "share_of_its_oxygens_on_Si": 0.77, "share_of_its_oxygens_on_Hf": 0.31}, "Dy": {"effective_coordination_number": 5.03, "oxygen_bond_angstrom": 2.242, "share_of_its_oxygens_on_Si": 0.54, "share_of_its_oxygens_on_Hf": 0.46}}, "Si_O_Si_bridges": 40, "oxygens_on_one_Si": 16, "O_O_bonds": 0}, "structure_from_the_learned_potentials": {"cell_angstrom": [10.5, 10.5, 30.0], "elements": "O Si O Si O O Si Si O Si O Si O O O O Si O O O O Si Si O O O Si O O O O O Si O O O O Si O O O O Si O O Si Si Si O O O Si O O Si O O O O O O Si Si O O O O O Si Si Si Si O Hf O O Hf O O O Hf Hf O O O Hf O Hf O Hf O O Hf O O O O Hf O O O O O Hf Hf O O Hf Hf O O Hf Hf O Hf O O Hf O O O O O O O O Hf O Hf O Hf O O O O O O Hf O O O Hf Hf Hf O O O Ba O O Dy O O Dy Dy O O O Ba Dy Dy O Dy", "tags": "0011100001111100010101111001100101010111011010111111001101100000000000111122222221121211112122221211111121212222222221211112222111221212111121111111111111111111111", "positions_angstrom": [[10.264, 2.8, 5.668], [2.263, 7.018, 7.213], [4.812, 5.317, 12.988], [7.498, 8.065, 13.841], [3.691, 6.628, 11.081], [3.798, 2.827, 8.458], [10.419, 5.594, 7.708], [8.931, 3.667, 6.177], [3.517, 6.931, 6.21], [5.054, 4.755, 14.513], [4.358, 1.163, 10.379], [3.68, 2.636, 10.054], [8.031, 4.485, 11.919], [4.104, 9.055, 10.213], [2.628, 7.058, 8.793], [5.298, 7.05, 8.034], [6.586, 6.3, 8.626], [8.334, 9.339, 13.252], [7.691, 7.498, 8.691], [8.952, 6.616, 10.834], [1.378, 5.684, 7.03], [1.639, 3.25, 12.046], [6.098, 9.605, 16.011], [9.006, 2.552, 10.16], [0.325, 0.13, 11.319], [4.754, 1.205, 6.516], [3.985, 2.627, 6.853], [6.448, 10.157, 11.007], [4.579, 9.517, 16.695], [5.816, 10.239, 8.487], [1.142, 0.468, 6.299], [7.171, 8.906, 17.041], [9.658, 3.0, 8.739], [2.657, 3.054, 19.89], [2.437, 2.69, 6.305], [0.657, 9.37, 16.999], [10.167, 6.987, 8.485], [7.586, 5.978, 11.469], [4.36, 3.943, 10.76], [6.149, 8.68, 14.615], [7.506, 3.908, 5.391], [1.665, 8.437, 10.757], [5.223, 10.277, 10.031], [3.308, 9.922, 7.609], [2.251, 2.275, 13.14], [5.055, 7.336, 6.446], [0.572, 9.544, 10.192], [9.064, 7.509, 9.514], [6.527, 5.84, 10.199], [8.327, 1.996, 12.619], [9.509, 8.995, 9.985], [3.811, 5.148, 11.75], [1.452, 8.335, 6.705], [1.031, 9.946, 8.705], [3.072, 7.784, 10.168], [2.142, 2.622, 10.58], [5.306, 8.948, 6.223], [2.301, 4.741, 12.175], [8.454, 7.398, 14.932], [5.923, 6.235, 5.581], [10.247, 4.506, 8.891], [1.723, 9.815, 7.283], [6.281, 4.722, 6.152], [6.855, 5.044, 7.642], [4.933, 3.802, 6.224], [8.547, 2.899, 7.56], [9.44, 5.187, 6.487], [0.447, 2.175, 8.153], [0.943, 2.064, 6.584], [4.836, 10.209, 7.181], [10.414, 3.652, 16.051], [8.983, 3.169, 11.747], [0.341, 2.943, 17.472], [7.484, 8.858, 19.083], [0.586, 6.311, 24.546], [0.581, 8.753, 24.607], [9.335, 2.365, 24.184], [2.332, 6.36, 22.587], [4.081, 6.31, 24.544], [2.333, 1.113, 22.603], [2.332, 7.606, 24.176], [5.948, 6.378, 20.47], [2.413, 0.25, 18.714], [9.332, 9.085, 22.794], [5.463, 7.977, 19.391], [5.834, 2.365, 24.185], [10.042, 5.24, 16.323], [6.026, 1.154, 20.458], [0.567, 5.154, 20.918], [9.221, 6.339, 20.309], [5.829, 6.364, 22.586], [8.285, 7.017, 18.522], [0.585, 4.948, 23.069], [2.332, 3.831, 22.788], [7.583, 8.753, 24.609], [0.583, 3.51, 24.604], [5.517, 2.906, 19.719], [9.332, 7.609, 24.177], [9.334, 9.923, 19.002], [7.654, 7.644, 20.791], [7.575, 10.323, 20.993], [2.465, 0.414, 15.123], [7.922, 2.095, 19.891], [0.715, 3.861, 19.186], [4.083, 10.2, 23.085], [9.306, 4.632, 19.13], [9.335, 6.361, 22.59], [7.374, 3.846, 19.059], [7.584, 10.201, 23.087], [5.834, 3.836, 22.79], [7.584, 1.068, 24.562], [2.333, 2.363, 24.185], [0.583, 10.2, 23.086], [9.336, 3.831, 22.786], [7.586, 4.947, 23.066], [0.586, 1.066, 24.562], [4.081, 8.751, 24.605], [9.352, 0.817, 20.471], [4.084, 1.065, 24.561], [4.155, 5.423, 20.846], [0.325, 2.194, 20.245], [6.67, 0.6, 15.675], [5.823, 5.253, 18.739], [5.834, 9.089, 22.798], [7.586, 3.51, 24.6], [5.833, 1.117, 22.603], [5.832, 7.607, 24.176], [0.672, 10.3, 20.9], [0.972, 9.168, 18.961], [2.746, 8.646, 20.242], [4.082, 4.947, 23.068], [2.332, 9.086, 22.794], [7.51, 3.718, 17.145], [9.334, 1.112, 22.604], [4.133, 0.323, 20.817], [7.581, 6.313, 24.54], [5.031, 3.102, 14.429], [2.243, 1.218, 20.467], [5.952, 10.428, 18.928], [1.359, 3.91, 15.31], [4.082, 3.508, 24.601], [4.066, 4.036, 18.75], [4.089, 9.379, 18.919], [2.501, 9.236, 16.151], [2.167, 7.798, 14.955], [6.556, 5.064, 15.029], [2.68, 8.097, 17.894], [9.344, 10.348, 15.63], [9.358, 2.703, 15.282], [7.494, 5.041, 20.898], [8.46, 0.087, 11.582], [7.099, 7.002, 12.619], [3.83, 5.199, 15.471], [3.055, 2.532, 15.307], [1.931, 5.945, 16.099], [0.278, 7.484, 19.74], [3.95, 2.914, 17.262], [2.234, 5.184, 18.434], [2.663, 10.352, 12.668], [2.282, 6.568, 20.338], [7.126, 2.742, 15.228], [0.034, 3.478, 12.052], [8.0, 6.045, 16.505]]}, "structure_after_r2SCAN": {"cell_angstrom": [10.5, 10.5, 30.0], "elements": "O Si O Si O O Si Si O Si O Si O O O O Si O O O O Si Si O O O Si O O O O O Si O O O O Si O O O O Si O O Si Si Si O O O Si O O Si O O O O O O Si Si O O O O O Si Si Si Si O Hf O O Hf O O O Hf Hf O O O Hf O Hf O Hf O O Hf O O O O Hf O O O O O Hf Hf O O Hf Hf O O Hf Hf O Hf O O Hf O O O O O O O O Hf O Hf O Hf O O O O O O Hf O O O Hf Hf Hf O O O Ba O O Dy O O Dy Dy O O O Ba Dy Dy O Dy", "tags": "0011100001111100010101111001100101010111011010111111001101100000000000111122222221121211112122221211111121212222222221211112222111221212111121111111111111111111111", "positions_angstrom": [[10.264, 2.8, 5.668], [2.263, 7.018, 7.213], [4.88, 5.181, 12.971], [7.634, 7.848, 13.832], [3.661, 6.545, 11.101], [3.798, 2.827, 8.458], [10.419, 5.594, 7.708], [8.931, 3.667, 6.177], [3.517, 6.931, 6.21], [5.201, 4.444, 14.408], [4.354, 1.103, 10.361], [3.685, 2.586, 10.044], [8.077, 4.4, 11.872], [4.157, 8.978, 10.215], [2.628, 7.058, 8.793], [5.298, 7.05, 8.034], [6.586, 6.3, 8.626], [8.45, 9.168, 13.301], [7.691, 7.498, 8.691], [8.973, 6.547, 10.793], [1.378, 5.684, 7.03], [1.667, 3.116, 12.054], [6.256, 9.275, 15.999], [9.038, 2.508, 10.154], [0.339, 0.088, 11.332], [4.754, 1.205, 6.516], [3.985, 2.627, 6.853], [6.476, 10.114, 11.014], [4.745, 9.097, 16.666], [5.816, 10.239, 8.487], [1.142, 0.468, 6.299], [7.36, 8.533, 16.965], [9.658, 3.0, 8.739], [2.846, 2.43, 19.745], [2.437, 2.69, 6.305], [0.852, 8.917, 16.876], [10.167, 6.987, 8.485], [7.622, 5.883, 11.429], [4.376, 3.879, 10.752], [6.268, 8.404, 14.588], [7.506, 3.908, 5.391], [1.685, 8.412, 10.739], [5.25, 10.234, 10.033], [3.308, 9.922, 7.609], [2.285, 2.073, 13.081], [5.055, 7.336, 6.446], [0.583, 9.521, 10.19], [9.064, 7.489, 9.513], [6.54, 5.791, 10.178], [8.319, 1.92, 12.618], [9.518, 8.964, 10.003], [3.828, 5.057, 11.768], [1.452, 8.335, 6.705], [1.031, 9.946, 8.705], [3.092, 7.727, 10.181], [2.144, 2.572, 10.551], [5.306, 8.948, 6.223], [2.346, 4.598, 12.235], [8.587, 7.079, 14.851], [5.923, 6.235, 5.581], [10.247, 4.506, 8.891], [1.723, 9.815, 7.283], [6.281, 4.722, 6.152], [6.855, 5.044, 7.642], [4.933, 3.802, 6.224], [8.547, 2.899, 7.56], [9.44, 5.187, 6.487], [0.447, 2.175, 8.153], [0.943, 2.064, 6.584], [4.836, 10.209, 7.181], [10.615, 3.27, 15.942], [9.013, 3.079, 11.741], [0.508, 2.424, 17.308], [7.651, 8.289, 19.006], [0.786, 5.664, 24.41], [0.78, 8.106, 24.472], [9.535, 1.718, 24.049], [2.531, 5.713, 22.452], [4.281, 5.663, 24.409], [2.532, 0.466, 22.468], [2.531, 6.959, 24.041], [6.146, 5.764, 20.342], [2.605, -0.347, 18.592], [9.532, 8.438, 22.659], [5.646, 7.38, 19.278], [6.034, 1.718, 24.049], [10.237, 4.841, 16.285], [6.217, 0.571, 20.338], [0.756, 4.533, 20.79], [9.41, 5.728, 20.177], [6.029, 5.717, 22.451], [8.432, 6.467, 18.396], [0.784, 4.3, 22.934], [2.532, 3.184, 22.652], [7.783, 8.106, 24.474], [0.783, 2.862, 24.468], [5.72, 2.315, 19.593], [9.532, 6.962, 24.042], [9.52, 9.33, 18.871], [7.849, 7.028, 20.688], [7.768, 9.708, 20.856], [2.716, 0.061, 15.023], [8.114, 1.46, 19.682], [0.913, 3.262, 19.059], [4.282, 9.552, 22.95], [9.496, 4.034, 19.006], [9.535, 5.714, 22.455], [7.574, 3.247, 18.882], [7.784, 9.554, 22.952], [6.034, 3.188, 22.654], [7.784, 0.42, 24.427], [2.533, 1.716, 24.05], [0.782, 9.552, 22.95], [9.536, 3.184, 22.65], [7.786, 4.3, 22.931], [0.786, 0.419, 24.426], [4.281, 8.104, 24.47], [9.543, 0.216, 20.338], [4.284, 0.418, 24.425], [4.352, 4.794, 20.72], [0.515, 1.576, 20.085], [6.781, 0.284, 15.666], [6.02, 4.665, 18.619], [6.034, 8.442, 22.662], [7.786, 2.863, 24.464], [6.033, 0.47, 22.468], [6.032, 6.96, 24.041], [0.86, 9.68, 20.76], [1.157, 8.555, 18.829], [2.895, 8.022, 20.072], [4.282, 4.3, 22.933], [2.532, 8.438, 22.659], [7.698, 3.231, 16.967], [9.533, 0.465, 22.469], [4.322, -0.311, 20.693], [7.781, 5.665, 24.405], [5.165, 2.802, 14.209], [2.433, 0.605, 20.34], [6.123, 9.848, 18.836], [1.575, 3.579, 15.271], [4.282, 2.861, 24.466], [4.265, 3.461, 18.65], [4.279, 8.79, 18.808], [2.694, 8.857, 16.036], [2.393, 7.415, 14.854], [6.728, 4.684, 14.891], [2.841, 7.527, 17.688], [9.477, 10.093, 15.825], [9.546, 2.386, 15.119], [7.687, 4.416, 20.756], [8.494, -0.036, 11.668], [7.14, 6.887, 12.582], [4.034, 4.802, 15.466], [3.252, 2.207, 15.2], [2.157, 5.614, 16.101], [0.463, 6.847, 19.562], [4.192, 2.377, 17.137], [2.432, 4.606, 18.352], [2.776, 10.21, 12.574], [2.464, 5.942, 20.233], [7.293, 2.373, 14.99], [0.062, 3.362, 12.085], [8.2, 5.605, 16.356]]}, "notes_on_the_results": {"known_limit": "Where our DFT code holds a lanthanide's 4f shell in the core, it uses pslibrary's PAW files with an added f projector. That projector was set by agreement with VASP, so a repeat in VASP isn't wholly independent. "}, "run_times": ["melt and quench of 2 cells with the learned potential PET-MAD, 64 runs (163 atoms): 2,041 to 4,757 s each on 4 vCPUs (AMD EPYC, Intel Xeon).", "r²SCAN relaxation in our DFT code, 128 runs (163 atoms): 119 to 1,450 s each on 16 vCPUs (AMD EPYC, Intel Xeon).", "HSE06 single point in our DFT code, 4 runs (163 atoms): 458 to 1,595 s each on 16 vCPUs (AMD EPYC, Intel Xeon)."]}